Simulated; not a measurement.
{"formula": "Pd3In7", "space_group": "Im-3m", "property": "surface energy and work function", "of": {"face": "(1 1 0)", "termination": "half a plane of In, with Pd at 1.02 Å beneath it as cut"}, "method": {"name": "r²SCAN on a slab", "program": "dft", "known_error": "In our r²SCAN tests, work functions were 0.2 eV too low on average and up to 0.7 (37 faces of 16 crystals), and five elements' mean surface energies within 21% of measurement; compounds' are untested."}, "notes": ["The surface stress is rough: in our test on one face of a metal, it went from 0.8 to 1.9 N/m with the mesh and the thickness.", "The cut leaves half of one plane on each side, and a face that ends in a whole plane can have very different values.", "The slab is bare and stoichiometric. A learned potential (PET-OMat) chose its cut and starting positions, from which r²SCAN relaxed it. A reconstruction may have been missed, and no other thickness was tried."], "values": {"surface_energy_J_per_m2": 0.91, "work_function_eV": 4.11, "tensile_surface_stress_averaged_over_directions_N_per_m": 0.1, "outer_atoms_move_out_from_slab_middle_A": {"In": -0.35}}, "structure": {"cell": {"a": 9.502}, "sites": [["Pd", "12e", 0.3482, 0, 0], ["In", "12d", 0.25, 0, 0.5], ["In", "16f", 0.1618, 0.1618, 0.1618]], "relaxed_in": "r²SCAN", "starting_structure": "a calculated one from the Materials Project", "slab": {"atoms": 40, "thickness_A": 13.4, "surface_cell": {"a": 8.23, "b": 8.23, "gamma": 109.5}}}, "ground_state": {"method": "r²SCAN", "program": "dft", "energy_above_hull_meV_per_atom": 0, "magnetic_order": "none"}, "notes_on_the_results": {"notes": ["The cut breaks 12.5 Pd–In (2.78 Å), 9.4 In–In (2.90 to 3.36 Å) and 3.1 Pd–Pd (2.88 Å) bonds per nm², for the two new faces together.", "Another cut of this face gives 0.92 J/m², as the mean of its two sides."]}, "run_times": {"this_property": ["The learned potential PET-OMat, first guess at the structure, which DFT may not use (20 atoms): 10 s on 4 vCPUs (AMD EPYC).", "The learned potential PET-OMat, screening and relaxations of candidate slabs, 3 runs (at most 112 atoms): from 68 s (1 face) to 4.5 min (7 faces) on 16 vCPUs (AMD EPYC), summing to 6.9 min.", "r²SCAN relaxation in a fixed cell, 6 runs (cell with vacuum): from 59 s (40 atoms, 25 k-points, 4 steps) to 2.6 min (60 atoms, 16 k-points, 7 steps) on 16 vCPUs (AMD EPYC), summing to 8.8 min.", "r²SCAN single point, 9 runs: from 35 s (20 atoms, 490 k-points) to 2.7 min (20 atoms, 600 k-points) on 16 vCPUs, summing to 12 min.", "Together these used 7.3 vCPU-hours.", "These runs were for 6 cuts of its faces together."]}}